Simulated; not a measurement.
{"formula": "Cu2AlSe2S", "space_group": "Cc", "property": "orbital make-up of the electronic states", "method": {"name": "r²SCAN, with Löwdin's projections of the states", "program": "our DFT code", "known_error": "In our tests on 61 crystals, our DFT code and VASP agreed within 0.05 eV on a centre and 1 point on a share nine times in ten, but another choice of orbitals often changes a share by 10 to 60% of itself, and typically moves a centre by 0.1 eV, or by 0.3 for an early metal's d and 0.7 for a metal's p."}, "notes": ["Our DFT code projects the states on free atoms' orbitals, made orthogonal by Löwdin's method, and our own script averages over energy, so counts and shares are approximate.", "A shell's centre is the mean energy of the middle 80% of its filled states, over all its element's atoms, and its marks are the means around their 10% and 90% points. Its count includes its share of the bonds, so a formally empty shell has one too.", "Energies are from the Fermi level, and states are counted down to −12 eV, or −17 for Al 3p, Se 4p and S 3p. A shell may have gaps between its marks, so its centre is a mean and needn't be a level. Weight in a distant band can pull a mark far out, and the centre too.", "Densities of states are of both spins, and are converged to about 5%, except beside narrow peaks and in dips. Those at the Fermi level are averaged over about 0.1 eV, so beside a steep edge they take in its tail.", "The rest of the states lies in shells that aren't named, such as most elements' outer s, or in no orbital, as between the atoms. Most metals' empty p shells aren't projected on, so their neighbours' counts and shares take in part of that weight.", "These states are calculated without spin–orbit coupling, which would split Se 4p."], "structure": {"cell": {"a": 6.703, "b": 11.546, "c": 6.661, "beta": 110.46}, "sites": [["Cu", "4a", 0, 0.0747, 0], ["Cu", "4a", 0.0199, 0.2401, 0.5213], ["Al", "4a", 0.0379, 0.4143, 0.026], ["Se", "4a", 0.3925, 0.0833, 0.139], ["Se", "4a", 0.3975, 0.2539, 0.6406], ["S", "4a", 0.3954, 0.4174, 0.1402]], "relaxed_in": "r²SCAN", "starting_structure": "a calculated one from the Open Quantum Materials Database"}, "values": {"filled_shells": {"Cu 3d": {"electrons_per_atom": 9.6, "centre_eV": -2.13, "lower_mark_eV": -3.8, "upper_mark_eV": -0.8}, "Al 3p": {"electrons_per_atom": 1.7, "centre_eV": null, "lower_mark_eV": null, "upper_mark_eV": -1.6}, "Se 4p": {"electrons_per_atom": 4.7, "centre_eV": -3.39, "lower_mark_eV": -5.6, "upper_mark_eV": -0.7}, "S 3p": {"electrons_per_atom": 4.9, "centre_eV": -3.84, "lower_mark_eV": -5.7, "upper_mark_eV": -0.7}}, "states_at_the_fermi_level_per_eV_per_atom": 0.57, "mean_states_per_eV_per_atom_in_ranges_from_the_fermi_level": {"−1.5 to 0 eV": 0.92, "−0.3 to 0 eV": 0.57, "0 to 0.3 eV": 0.46, "0 to 1.5 eV": 0.11}, "shares_at_the_fermi_level_percent": {"Cu 3d": 42, "Se 4p": 36, "S 3p": 17, "Al 3p": 1, "the rest": 4}, "states_at_the_fermi_level_per_eV_per_atom_of_its_element": {"Cu 3d": 0.71, "Al 3p": 0.05, "Se 4p": 0.61, "S 3p": 0.57}}, "ground_state": {"method": "r²SCAN", "program": "our DFT code", "energy_above_hull_meV_per_atom": 16, "magnetic_order": "none"}, "notes_on_the_results": {"notes": ["Part of Al 3p lies far down, among the s bands, which pull its lower mark down to −13.6 eV, and can pull its centre too, which comes out at −6.68 eV, so neither is given as a value.", "Within 1.5 eV of the Fermi level the density of states, per eV and atom and averaged over about 0.1 eV, is highest (1.29) at the lower end of that range. Within 1.5 eV of the Fermi level it is lowest (0.000) at the upper end of that range."]}, "run_times": {"this_property": ["Our DFT code, r²SCAN single point with density of states (12 atoms, 294 k-points, 1,584-point k-mesh for the density of states): 1.8 min on 16 vCPUs (AMD EPYC)."]}}